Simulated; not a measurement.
{"formula": "Ag5Al3", "space_group": "P1", "property": "relaxed structure and formation energy", "method": {"name": "r²SCAN", "program": "our DFT code", "known_error": "On alloys and other crystals with few anions or none in our tests, it missed measured formation enthalpies by 0.05 eV per atom and volumes by 1.5% on average. Its competing phases and elements may have used any of our builds. Put on one zero, their energies agreed within 0.13 meV per atom in nine of ten, but about one magnetic run in fifty ended in another state."}, "notes": ["A learned potential took the relaxation's first steps, and DFT finished it. No distortion of lower symmetry was looked for, except any that an order of spins or orbitals brings, so the crystal may be unstable against one.", "The hull is built from a list of measured and predicted phases of these elements, in the same method. Most of those were relaxed by a learned potential and then loosely by DFT, which in a few left the potential's cell as it was.", "In our tests the cohesive energies of 22 transition metals missed by 0.4 eV per atom on average, and a compound carries its elements' errors in proportion.", "The states at the Fermi level are averaged over about 0.1 eV.", "A label such as Ag1 counts that element's sites, in the structure's order.", "The formation energy is relative to fcc Ag and fcc Al."], "structure": {"cell": {"a": 4.85, "b": 4.994, "c": 5.789, "alpha": 107.13, "beta": 89.78, "gamma": 101.09}, "sites": [["Ag", "1a", 0, 0, 0], ["Ag", "1a", 0.0044, 0.9908, 0.4866], ["Ag", "1a", 0.4857, 0.9598, 0.7366], ["Ag", "1a", 0.7211, 0.4849, 0.1147], ["Ag", "1a", 0.7368, 0.4692, 0.6102], ["Al", "1a", 0.2293, 0.4831, 0.8656], ["Al", "1a", 0.2349, 0.4898, 0.367], ["Al", "1a", 0.4962, 0.9822, 0.2385]], "relaxed_in": "r²SCAN", "before_relaxation": {"source": "a calculated one from the Alexandria database", "space_group": "P1", "cell": {"a": 4.893, "b": 5.028, "c": 5.896, "alpha": 107.07, "beta": 90.16, "gamma": 101.37}, "sites": [["Ag", "1a", 0, 0, 0], ["Ag", "1a", 0.0036, 0.992, 0.4855], ["Ag", "1a", 0.484, 0.9583, 0.7366], ["Ag", "1a", 0.7178, 0.485, 0.1144], ["Ag", "1a", 0.7349, 0.4692, 0.6094], ["Al", "1a", 0.2275, 0.4804, 0.865], ["Al", "1a", 0.2323, 0.4913, 0.3655], ["Al", "1a", 0.4945, 0.9827, 0.2382]]}}, "values": {"formation_energy_eV_per_atom": -0.028, "energy_above_hull_meV_per_atom": 25, "cohesive_energy_eV_per_atom": 3.17, "band_gap_eV": 0.0, "states_at_fermi_level_per_eV_per_atom": 0.23, "unenhanced_sommerfeld_coefficient_mJ_per_K2_per_mol_of_atoms": 0.53, "density_g_per_cm3": 7.85, "volume_Å3_per_atom": 16.41, "magnetic_order": "none", "dimensions_of_bonding": 3, "is_polar": true, "nearest_neighbours_Å": {"Ag–Al": 2.74}, "neighbours": {"Ag1, Ag2 and Ag5": "5 Al at 2.77 to 2.90 Å and 7 Ag at 2.80 to 2.99 Å [cuboctahedron]", "Ag3": "5 Al at 2.74 to 3.00 Å and 7 Ag at 2.80 to 2.91 Å [cuboctahedron]", "Ag4": "6 Al at 2.77 to 2.89 Å and 6 Ag at 2.89 to 2.92 Å [cuboctahedron]", "Al1 and Al3": "9 Ag at 2.77 to 3.00 Å and 3 Al at 2.84 to 2.95 Å [cuboctahedron]", "Al2": "8 Ag at 2.74 to 2.89 Å and 4 Al at 2.84 to 2.95 Å [cuboctahedron]"}, "lowest_mixture_of_other_formulas": [{"formula": "AgAl", "space_group": "Pmmn", "share_of_atoms": 0.5, "formation_energy_eV_per_atom": -0.043, "structure_is_from": "Alexandria"}, {"formula": "Ag3Al", "space_group": "R3", "share_of_atoms": 0.5, "formation_energy_eV_per_atom": -0.064, "structure_is_from": "the Materials Project"}], "energy_above_that_mixture_meV_per_atom": 25}, "repeats": [{"of": "relaxation and ground state", "report": ["VASP relaxed Ag₅Al₃ again in r²SCAN, from our DFT code's structure but with its own starting spins, with VASP's own PAW files and energies of the elements. Our DFT code's values are in brackets.", "It has space group P1, with a = 4.823 Å (4.850 Å), b = 5.007 Å (4.994 Å), c = 5.810 Å (5.789 Å), α = 107.01° (107.13°), β = 89.97° (89.78°), γ = 101.59° (101.09°), and no atom shifted by more than 0.007 Å within the cell.", "Formation energy: −0.026 eV per atom (−0.028).", "Volume: 16.40 Å³ per atom (16.41).", "Gap: 0.00 eV (0.00)."], "run_times": {"this_calculation": ["The learned potential PET-OMat, finite-difference Hessian to precondition DFT's relaxation, 2 runs (8 atoms): 7 to 20 s each on 4 vCPUs (AMD EPYC)."]}}], "notes_on_the_results": {"notes": ["Another structure of this formula, one from Alexandria in space group C2/m, lies 4 meV per atom below the crystal, which counts as a tie, and has nearly the same volume.", "No lower state came from starting with parallel spins."]}, "run_times": {"relaxation_and_ground_state": ["The learned potential PET-MAD, first guess at the structure, which DFT may not use (8 atoms): 20 s on 4 vCPUs (Intel Xeon).", "Our DFT code, r²SCAN single point, 2 runs (8 atoms): 23 s (72 k-points, spin-polarised) and 28 s (280 k-points, light settings) on 4 vCPUs (Intel Xeon).", "Our DFT code, r²SCAN single point, 3 runs (8 atoms): from 9 s (280 k-points, spin-polarised, light settings) to 16 s (700 k-points) on 16 vCPUs (AMD EPYC), summing to 36 s.", "Our DFT code, r²SCAN relaxation, 2 runs (8 atoms, 6 steps): 16 s (320 k-points) and 33 s (700 k-points) on 16 vCPUs (AMD EPYC).", "Our DFT code, r²SCAN single point with band energies (8 atoms, 336 k-points, bands at 868 k-points): 37 s on 16 vCPUs (Intel Xeon).", "Together these used 37 vCPU-minutes."]}}